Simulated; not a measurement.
{"formula": "In2TiO5", "space_group": "Pnma", "property": "point defect", "of": {"defect": "Er on In's site", "site": ["In", "4c", 0.0999, 0.25, 0.0835]}, "method": {"name": "r²SCAN supercell at one k-point, searched from several starting structures in PBEsol, corrected for its size, and set against HSE06's band edges, with the 4f electrons of Er held in the core, as many as Er³⁺ has", "program": "VASP 6.6.1, with our DFT code for the band edges and the permittivity, and pydefect 0.10.1 for the correction", "known_error": "This sort of defect wasn't checked systematically, but donors' levels deeper than 0.1 eV were 0.4 eV from measured ones on average, and anion vacancies' 0.6 eV; any level at which the 4f shell of Er gains or loses an electron is missing, and so is any charge that needs one; formation energies were 0.5 eV off for Schottky and Frenkel pairs, nearly all in halides, and a like calculation of neutral oxygen vacancies was 0.8 eV off."}, "notes": ["The 4f electrons of Er are held in the core, so any band edge, level or trapping that they would bring is left out.", "O₂ is taken as no richer than at 1000 K and 1 bar, and all else is at 0 K.", "The remaining notes are on the crystal's structure and ground state.", "The gap in r²SCAN is typically 20 to 30% too narrow, by our tests."], "caution": "Some of these results are doubtful; see the notes after them.", "values": {"host_band_gap_eV": 3.69, "stable_charges": [0], "further_charges_may_be_stable": true, "transition_levels": [], "formation_energy_with_fermi_level_at_valence_band_top_eV": {"0": 0.2}, "formation_energy_with_fermi_level_in_mid_gap_eV": 0.2, "growth_for_these_energies": {"favours_the_defect": "most", "chemical_potentials_from_elements_at_0_K_eV": {"Er": -8.6, "In": -2.98}, "in_equilibrium_with": ["solid In₂O₃ from the Materials Project", "solid Er₂Ti₂O₇ from the Materials Project"]}}, "structure": {"cell": {"a": 7.277, "b": 3.5, "c": 14.955}, "sites": [["In", "4c", 0.0999, 0.25, 0.0835], ["In", "4c", 0.1725, 0.25, 0.7395], ["Ti", "4c", 0.1088, 0.25, 0.4222], ["O", "4c", 0.2411, 0.25, 0.3195], ["O", "4c", 0.3464, 0.25, 0.4957], ["O", "4c", 0.3714, 0.25, 0.1487], ["O", "4c", 0.4264, 0.25, 0.9545], ["O", "4c", 0.4391, 0.25, 0.6756]], "relaxed_in": "r²SCAN", "starting_structure": "a calculated one from the Materials Project"}, "ground_state": {"method": "r²SCAN", "program": "our DFT code", "energy_above_hull_meV_per_atom": 0, "magnetic_order": "none"}, "notes_on_the_results": {"notes": ["Charges from +2 to −2 were calculated, in a supercell of 128 atoms whose images lie 10.1 Å apart. There, at one mean-value k-point, away from Γ, VASP relaxed 16 defect structures with PBEsol, and then, with r²SCAN, the best at each charge that the defect held. A relaxation stops, often at its first step in the second functional, once it is predicted to gain under 4 meV more in the first or 8 meV in the second, and that gain is counted. One that runs out of steps may have up to 50 meV left. The size correction (after Kumagai and Oba) uses a static permittivity of 18 to 28 by axis. Of two sites it is on the one that is lowest at a charge of 0, by 0.10 eV in PBEsol. Its other charges were started only there, and on another site its levels may differ.", "Aligned by the mean electrostatic potential, HSE06's valence-band top lies 0.70 eV below r²SCAN's, and its conduction-band bottom 0.25 eV above r²SCAN's, whose gap is 2.74 eV with the supercell's settings. Unless it is said below, a deep level stays put while those edges move, so its depth changes by that edge's shift.", "The charges' crossing (+2/0) lies 0.73 eV above the valence-band top.", "At a charge of 0, it has 7 O at 2.24 to 2.50 Å, where In had 6 O at 2.19 to 2.25 Å. At a charge of +2, it has 7 O at 2.13 to 2.49 Å, where In had 6 O at 2.19 to 2.25 Å, and one O atom has moved 1.8 Å off its site. At a charge of +1 the defect has the localised hole. 64% of its orbital is on one O, with 18% on another O nearby. The first O's bond to Ti, of 1.82 Å, lengthens by 0.13 Å, and its 2 bonds to In, of 2.20 Å, lengthen by 0.10 Å.", "The following capture's numbers are only for information, and aren't settled, since the energy of one of its two charges isn't. At a charge of +1 the defect can capture an electron from the conduction-band bottom, which frees 2.91 eV. The atoms then move, by 2.5 amu^½ Å in mass-weighted distance, and give 1.21 eV to phonons, so the emission peaks at 1.70 eV. Of that relaxation, 0.24 eV is the correction for the cell's size, mostly for the ions' polarisation beyond it. The motion and its forces are only those within the cell. By the forces that set off that motion, the phonons' mean energy is 53 meV, and so the Huang–Rhys factor is 23. That makes the band 0.60 eV wide at half its height in the cold, and 0.68 eV at 300 K. The two states' parabolas cross 0.60 eV up, which is the classical barrier to capture without light. Any error in HSE06's gap passes into these energies.", "A hole traps itself beside it by 0.78 eV, and in the perfect crystal by 0.71 eV, so the defect hardly binds it, and the energy and levels at a charge of +1 aren't counted. Whether a charge more positive than 0 is stable isn't known, since that turns on an energy that this method can't give.", "These numbers aren't settled, and are only for information. With the Fermi level at the valence-band top, the formation energy came out at −1.26 eV at a charge of +2 and −0.58 eV at +1. A localised carrier's energy is from an orbital of the distorted cell without it, and moves with its band edge from r²SCAN to HSE06. Counted from the valence-band top, the runs put the level (+2/+1) at 0.68 eV and the level (+1/0) at 0.78 eV.", "An electron that might trap itself beside it wasn't sought. This Er has no valence electron left to give once the defect's charge is 0, so at +2 the further holes are on the host's atoms, some of which may have formed a new bond. Only the nearest neighbours are listed, so longer bonds may be left out. In such a compound of Ti, HSE06's gap may be too wide as well as too narrow, and the levels' depths err with it. The edges' error also passes into the formation energies of charged states, and of those with a shallow or localised carrier."]}, "run_times": {"this_property": ["Our DFT code, r²SCAN single point (32 atoms, 30 k-points): 18 s on 4 vCPUs (AMD EPYC).", "Our DFT code, HSE06 single point with band energies (32 atoms, 30 k-points, bands at 3 k-points): 3.9 min on 16 vCPUs (AMD EPYC).", "Our DFT code, r²SCAN single point with band energies (32 atoms, 64 k-points, bands at 4 k-points): 13 s on 16 vCPUs (AMD EPYC).", "Our DFT code, r²SCAN DFPT Γ-point phonons, permittivity and Born charges with their ground state (32 atoms, 42 k-points, further k-points of its own for the field's response): 1.8 min on 16 vCPUs (AMD EPYC).", "pydefect, finite-size charge corrections, 18 runs: 2 to 8 s each on 4 vCPUs, summing to 63 s.", "Its runs, timed or not, include those on the perfect crystal, and any on an element, but not those behind its hull of competing phases."]}}